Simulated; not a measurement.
{"formula": "Ba2Cu2SeSF2", "space_group": "P4mm", "property": "electric field gradients and quadrupole couplings", "method": {"name": "r²SCAN", "program": "dft", "known_error": "In our tests on 74 crystals, 83 quadrupole couplings of various elements lay typically 10% from the measured ones, and within 25% four times in five, though small ones can be far off."}, "notes": ["The gradients are for atoms at rest. Vzz is the tensor's principal value of largest size. A coupling is the size of eQVzz/h, for the isotope's tabulated quadrupole moment Q (Stone, IAEA, INDC(NDS)-0833, 2021). A site's number counts its element's sites in the structure's order.", "The remaining notes are on the crystal's structure and ground state.", "r²SCAN puts Cu's and Ag's filled d levels too high, so such a compound's gap is typically 0.6 to 1.1 eV too narrow, and can close."], "caution": "Some of these results are doubtful; see the notes after them.", "values": {"sites": {"Ba1": {"Vzz_1e21_V_per_m2": -2.45, "asymmetry": 0.0, "isotope": "137Ba", "quadrupole_coupling_size_MHz": 14.0, "highest_NQR_line_MHz": 7.0}, "Ba2": {"Vzz_1e21_V_per_m2": -1.96, "asymmetry": 0.0, "isotope": "137Ba", "quadrupole_coupling_size_MHz": 11.2, "highest_NQR_line_MHz": 5.6}, "Cu": {"Vzz_1e21_V_per_m2": -1.3, "asymmetry": 0.94, "Vzz_axis": "at right angles to c", "isotope": "63Cu", "quadrupole_coupling_size_MHz": 6.9, "highest_NQR_line_MHz": 3.92}, "Se": {"Vzz_1e21_V_per_m2": 0.98, "asymmetry": 0.0}, "S": {"Vzz_1e21_V_per_m2": -2.4, "asymmetry": 0.0, "isotope": "33S", "quadrupole_coupling_size_MHz": 4.03, "highest_NQR_line_MHz": 2.01}, "F": {"Vzz_1e21_V_per_m2": 1.23, "asymmetry": 0.04}}}, "structure": {"cell": {"a": 4.154, "c": 9.145}, "sites": [["Ba", "1a", 0, 0, 0], ["Ba", "1b", 0.5, 0.5, 0.3496], ["Cu", "2c", 0.5, 0, 0.6883], ["Se", "1a", 0, 0, 0.5295], ["S", "1b", 0.5, 0.5, 0.8239], ["F", "2c", 0.5, 0, 0.1744]], "relaxed_in": "r²SCAN", "starting_structure": "a calculated one from the Open Quantum Materials Database"}, "ground_state": {"method": "r²SCAN", "program": "dft", "energy_above_hull_meV_per_atom": 3, "magnetic_order": "none"}, "notes_on_the_results": {"notes": ["By Löwdin's projections, Cu's d orbitals hold 9.84 electrons, and dxy + dx²−y² − (dxz + dyz)/2 − dz² is 0.00, with z along the axis of Vzz. These counts move charge from anions to cations, so they compare only between sites with like neighbours, and to about 0.03 electron. A positive imbalance makes Vzz more positive, but uneven p orbitals, which aren't counted, often outweigh it.", "Where the asymmetry is near 1, Vzz's sign and axis say little."]}, "run_times": {"this_property": ["r²SCAN single point with electric field gradients (8 atoms, 256 k-points): 11 s on 4 vCPUs (AMD EPYC).", "r²SCAN single point (8 atoms, 256 k-points): 17 s on 4 vCPUs (AMD EPYC).", "Together these used 1.9 vCPU-minutes."]}}